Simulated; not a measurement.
{"formula": "Ru4Al3B2", "space_group": "P4/mmm", "property": "surface energy and work function", "of": {"face": "(1 0 0)", "terminations": ["Ru2Al, with Al at 1.30 Å beneath it as cut", "Al, with 2 B at 0.34 Å beneath it as cut"]}, "method": {"name": "r²SCAN on a slab", "program": "dft", "known_error": "In our r²SCAN tests, work functions were 0.2 eV too low on average and up to 0.7 (37 faces of 16 crystals), and five elements' mean surface energies within 21% of measurement; compounds' are untested."}, "notes": ["The surface stress is rough: in our test on one face of a metal, it went from 0.8 to 1.9 N/m with the mesh and the thickness.", "The cut breaks 24.2 Ru–Al (2.61 to 2.86 Å), 16.1 Ru–B (2.26 Å), 16.1 Ru–Ru (2.81 to 3.06 Å), 8.1 Al–B (2.33 Å) and 4.0 Al–Al (2.61 Å) bonds per nm², for the two new faces together.", "The slab's two sides differ, so its energy and stress are their means, and any pair of numbers is in the order of the terminations.", "The slab is bare and stoichiometric. A learned potential (PET-OMat) chose its cut and starting positions, from which r²SCAN relaxed it, with its middle held. A reconstruction may have been missed, and no other thickness was tried."], "values": {"mean_surface_energy_J_per_m2": 2.41, "work_function_eV": [4.46, 4.05], "mean_tensile_surface_stress_averaged_over_directions_N_per_m": 0.6, "outer_atoms_move_out_from_slab_middle_A": [{"Ru": -0.17, "Al": 0.05}, {"Al": 0.04}]}, "structure": {"cell": {"a": 8.484, "c": 2.926}, "sites": [["Ru", "4j", 0.3239, 0.3239, 0], ["Ru", "4l", 0.2551, 0, 0], ["Al", "1b", 0, 0, 0.5], ["Al", "1d", 0.5, 0.5, 0.5], ["Al", "4o", 0.1536, 0.5, 0.5], ["B", "4k", 0.1942, 0.1942, 0.5]], "relaxed_in": "r²SCAN", "starting_structure": "a calculated one from the Materials Project", "slab": {"atoms": 36, "thickness_A": 17.0, "surface_cell": {"a": 2.93, "b": 8.48, "gamma": 90.0}}}, "ground_state": {"method": "r²SCAN", "program": "dft", "energy_above_hull_meV_per_atom": 0, "magnetic_order": "none"}, "notes_on_the_results": {"notes": ["Another cut of this face gives 2.26 J/m²."]}, "run_times": {"this_property": ["The learned potential PET-OMat, first guess at the structure, which DFT may not use (18 atoms): 9 s on 4 vCPUs (AMD EPYC).", "The learned potential PET-OMat, screening and relaxations of candidate slabs, 4 runs: from 57 s (at most 112 atoms, 1 face) to 3.6 min (at most 112 atoms, 8 faces) on 16 vCPUs, summing to 8.2 min.", "r²SCAN relaxation in a fixed cell, 3 runs (cell with vacuum, 6 steps): from 25 s (36 atoms, 52 k-points) to 86 s (108 atoms, 13 k-points) on 16 vCPUs (AMD EPYC), summing to 2.8 min.", "r²SCAN single point, 4 runs: from 18 s (18 atoms, 1,026 k-points) to 4.7 min (108 atoms, 38 k-points, cell with vacuum) on 16 vCPUs, summing to 6.8 min.", "r²SCAN single point, 5 runs: from 69 s (18 atoms, 1,045 k-points) to 5.0 min (36 atoms, 608 k-points) on 4 vCPUs, summing to 14 min.", "r²SCAN single point, 2 runs: 5 s (36 atoms, 684 k-points) and 8 s (108 atoms, 38 k-points, cell with vacuum) on one H100 GPU.", "r²SCAN relaxation in a fixed cell (36 atoms, 65 k-points, cell with vacuum, 6 steps): 1.9 min on 4 vCPUs (Intel Xeon 6975P-C).", "r²SCAN relaxation in a fixed cell, 2 runs (cell with vacuum): 61 s (72 atoms, 39 k-points, 5 steps) and 97 s (108 atoms, 13 k-points, 6 steps) on 16 vCPUs (AMD EPYC).", "Together these used 6.5 vCPU-hours and 13 s of an H100.", "These runs were for 6 cuts of its faces together."]}}